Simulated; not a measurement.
{"reaction": "Ga(NEtMe)3 → Ga(NHMe)(NEtMe)2 + C2H4", "what": "Loss of an alkene from NEtMe in tris(ethylmethylamido)gallium, in the gas", "ligands": {"NEtMe": "ethylmethylamido", "NHMe": "methylamido"}, "about": "Each species is calculated as one uncharged molecule in vacuum, in its lowest form found, whatever its form in a real solid, liquid or vapour. Molecules are chosen to fill series, and some have never been made.", "series": ["Loss of an alkene from NEtMe in M(NEtMe)3, in the gas", "Loss of an alkene from X in GaX3, in the gas", "Loss of an alkene from NEtMe in Ga(NEtMe)Z2, in the gas"], "method": {"program": "The DFT code, in Gaussian basis sets, with all electrons and scalar relativity (X2C).", "structures": "Shapes, conformers and spins were searched with the learned potential OrbMol-v2. The lowest few of each spin were then relaxed in PBE0-D3(BJ), which also gave the harmonic vibrations. That used x2c-TZVPPall on C and H, and the energies' basis on other atoms.", "energies": "Single points on those structures, each with a search for lower electronic states, in x2c-TZVPPall (quadruple zeta from K on) with added diffuse functions, and with no counterpoise correction. Open shells are unrestricted, and so is a singlet where that lowers it. Each species has the spin that is lowest in ωB97M-V, which is the main method. ωB97M(2) is a double hybrid.", "CCSD(T)": "On restricted Hartree–Fock orbitals, in x2c-TZVPPall, plus MP2's change on going to x2c-QZVPPall with added diffuse functions. Hf to Hg instead have cc-pwCVTZ-PP and cc-pwCVQZ-PP, with core potentials. The valence is correlated, with any shells just under it, and the rest is frozen. It isn't extrapolated to a complete basis.", "thermal_terms": "An ideal gas at 1 bar, of rigid rotors with PBE0-D3(BJ)'s unscaled harmonic vibrations. The entropy of modes under about 100 cm⁻¹ is damped by Grimme's formula. Only one conformer counts, so entropies and free energies of floppy molecules are rough. All the methods share these terms, and the spin–orbit shift.", "charges_and_bond_orders": "Intrinsic charges and spin populations come from the DFT code's own form of intrinsic atomic orbitals, and bond orders are Wiberg–Mayer indices in similar orbitals.", "spin_orbit_coupling": "Only degenerate radicals' first-order lowering is counted, from their PBE0 orbitals, or for a free atom from the DFT code's built-in PBE atom."}, "check_against_measurements": "This kind of step is unchecked, as the check had no such case. On 16 measured enthalpies of reductive elimination (of H2, CH4, SiH4 or a halogen, mostly from groups 13 and 14), ωB97M-V is off by a mean of 11 kJ/mol (3.7%), and passes the marks that were set beforehand.", "check_of_the_search": "Of 139 random reactions that were searched again, with 2.5 times the effort and other random starts, 0 of 263 species and 2 of 32 saddles came out over 4 kJ/mol lower. The largest fall in a barrier was 41 kJ/mol (13%). The reaction enthalpies moved by a mean of 0.1 kJ/mol (0.04%). That leaves out 1 whose repeat hadn't ended.", "products_less_reactants": {"enthalpy_at_298_K_kJ_per_mol": {"ωB97M-V": 77.5, "PBE0-D3(BJ)": 90.5, "r²SCAN-D4": 83.0, "ωB97M(2)": 79.5, "CCSD(T)": 74.0}, "agreement": "The 5 values agree on its sign. They span 16 kJ/mol, or 21% of ωB97M-V's.", "its_parts_kJ_per_mol": {"ωB97M-V electronic energy": 87.3, "spin–orbit shift": 0.0, "PBE0-D3(BJ) zero-point energy": -14.0, "heating to 298 K": 4.2}, "PBE0-D3(BJ)_entropy_at_298_K_J_per_mol_K": 177, "ωB97M-V_Gibbs_energy_at_1_bar_kJ_per_mol": {"298 K": 25, "500 K": -11, "700 K": -47}, "D3(BJ)_dispersion's_part_of_PBE0's_value_kJ_per_mol": 15.4}, "barrier": {"path": "One step, in the reactant's spin, in which a hydrogen moves from the alkyl group's second carbon to the ligand's donor atom, whose bond to that group breaks. No other mechanism was searched, and one may be faster.", "search": "It's the lowest found in 48 tries with the learned potential OrbMol-v2, refined in PBE0-D3(BJ). Only the potential's own saddle, which lies close by, was followed downhill to both sides.", "check_against_measurements": "This kind of step is unchecked, as the check had no such case. A check on 9 measured activation energies (of β-hydride elimination from alkyls of B, Al and Ga, and of the decay of SiH4, Si2H6 and GeH4) missed its marks, as only 5 gave a saddle in PBE0. With ωB97M-V added for such saddles, 9 of the same cases give one, and ωB97M-V is off by a mean of 10 kJ/mol (6.3%), and most on Si2H6, whose saddle lies under its products. Its changes between like molecules are 83% off, and too few are clear for a verdict.", "from_the_separate_reactants_to_the_saddle_without_tunnelling": {"enthalpy_at_298_K_kJ_per_mol": {"ωB97M-V": 269.6, "PBE0-D3(BJ)": 260.7, "r²SCAN-D4": 254.0, "ωB97M(2)": 268.9, "CCSD(T)": 266.6}, "agreement": "The 5 values agree on its sign. They span 16 kJ/mol, or 6% of ωB97M-V's.", "its_parts_kJ_per_mol": {"ωB97M-V electronic energy": 284.6, "spin–orbit shift": 0.0, "PBE0-D3(BJ) zero-point energy": -14.8, "heating to 298 K": -0.2}, "PBE0-D3(BJ)_entropy_at_298_K_J_per_mol_K": 1, "ωB97M-V_Gibbs_energy_at_1_bar_kJ_per_mol": {"298 K": 269, "500 K": 270, "700 K": 271}, "D3(BJ)_dispersion's_part_of_PBE0's_value_kJ_per_mol": 0.3}, "saddle_in_PBE0-D3(BJ)": {"imaginary_wavenumber_cm⁻¹": 1016, "breaking": [{"bond": "C–H", "length_Å": 1.708, "order": 0.3}, {"bond": "N–C", "length_Å": 1.554, "order": 0.86}], "forming": [{"bond": "N–H", "length_Å": 1.145, "order": 0.56}], "moving_hydrogen's_intrinsic_charge_e": 0.28, "centre's_intrinsic_charge_e": 0.93, "atoms_Å": "Ga 0.000 0.000 0.000; C 0.386 -2.338 -3.010; C -0.624 -2.048 -1.909; N -0.713 -0.657 -1.524; C -1.356 0.192 -2.497; H 0.399 -3.403 -3.249; H 1.392 -2.044 -2.700; H 0.148 -1.796 -3.926; H -0.379 -2.646 -1.028; H -1.618 -2.388 -2.236; H -1.474 1.204 -2.107; H -2.358 -0.184 -2.744; H -0.792 0.267 -3.435; C 1.260 -3.355 1.399; C 1.811 -2.101 0.736; N 1.127 -0.880 1.101; C 1.410 -0.418 2.439; H 0.211 -3.503 1.135; H 1.822 -4.236 1.082; H 1.325 -3.294 2.487; H 2.877 -2.001 0.987; H 1.770 -2.222 -0.350; H 1.072 -1.123 3.207; H 0.909 0.530 2.640; H 2.489 -0.265 2.583; C -2.307 2.590 1.868; C -2.007 2.167 0.474; N -0.523 1.729 0.619; C 0.395 2.829 0.294; H -3.098 2.025 2.356; H -2.437 3.660 2.015; H -0.769 1.861 1.730; H -2.565 1.293 0.128; H -2.044 2.931 -0.307; H 0.092 3.703 0.880; H 0.357 3.078 -0.768; H 1.419 2.566 0.560"}}, "rates": {"method": "Transition-state theory for this one path, with no tunnelling or recrossing. It's capped where the step or its reverse would outrun the collisions of hard spheres 5 Å across. It's the forward rate alone, in the high-pressure limit, so a small molecule at a reactor's pressure can be far slower, and a surface far faster. The rates aren't checked against measurements, and an error of 10 kJ/mol changes one 8-fold at 300 °C. The methods share their entropies, whose error can be tenfold too, and isn't in the spread.", "200 °C": {"log10_of_the_rate_per_s": {"ωB97M-V": -16.8, "PBE0-D3(BJ)": -15.8, "r²SCAN-D4": -15.1, "ωB97M(2)": -16.7, "CCSD(T)": -16.5}, "spread_across_methods_in_powers_of_ten": 1.7, "in_ωB97M-V": {"set_by": "the saddle", "ΔH_kJ_per_mol": 270, "log10_of_the_prefactor_of_exp(−ΔH/RT)_per_s": 13.0}}, "300 °C": {"log10_of_the_rate_per_s": {"ωB97M-V": -11.5, "PBE0-D3(BJ)": -10.7, "r²SCAN-D4": -10.1, "ωB97M(2)": -11.5, "CCSD(T)": -11.3}, "spread_across_methods_in_powers_of_ten": 1.4, "in_ωB97M-V": {"set_by": "the saddle", "ΔH_kJ_per_mol": 270, "log10_of_the_prefactor_of_exp(−ΔH/RT)_per_s": 13.1}}, "400 °C": {"log10_of_the_rate_per_s": {"ωB97M-V": -7.8, "PBE0-D3(BJ)": -7.2, "r²SCAN-D4": -6.6, "ωB97M(2)": -7.8, "CCSD(T)": -7.6}, "spread_across_methods_in_powers_of_ten": 1.2, "in_ωB97M-V": {"set_by": "the saddle", "ΔH_kJ_per_mol": 270, "log10_of_the_prefactor_of_exp(−ΔH/RT)_per_s": 13.1}}}, "species": [{"species": "Ga(NEtMe)3", "name": "tris(ethylmethylamido)gallium", "formula": "C9H24GaN3", "spin": "singlet", "starts_relaxed": {"by the learned potential": 60, "by DFT, until clearly higher": 2}, "in_PBE0-D3(BJ)": {"bonds_to_the_centre": [{"ligand": "NEtMe", "count": 2, "distances_Å": {"Ga–N": 1.817}, "bond_order": 0.93, "relaxed_force_constant_N_per_m": 356, "ligand's_intrinsic_charge_e": -0.3}, {"ligand": "NEtMe", "count": 1, "distances_Å": {"Ga–N": 1.83}, "bond_order": 0.9, "relaxed_force_constant_N_per_m": 321, "ligand's_intrinsic_charge_e": -0.31}], "angles_degrees": {"N–Ga–N": [117, 121, 123]}, "centre's_charge_e": {"intrinsic": 0.92, "Bader": 1.67}, "dipole_moment_D": 0.27, "highest_filled_level_eV": -5.69, "orbital_gap_eV": 5.46, "zero_point_energy_kJ_per_mol": 869.7, "entropy_at_298_K_J_per_mol_K": 589, "strongest_harmonic_infrared_bands_[cm⁻¹,km/mol]": [[1033, 135], [1240, 111], [1258, 106], [2959, 296], [2967, 213]], "atoms_Å": "Ga 0.000 0.000 0.000; C -0.240 -2.823 -2.741; C -0.984 -2.213 -1.561; N -0.820 -0.787 -1.418; C -1.457 -0.004 -2.445; H -0.394 -3.903 -2.775; H 0.833 -2.631 -2.663; H -0.585 -2.411 -3.691; H -0.653 -2.699 -0.640; H -2.056 -2.451 -1.660; H -1.366 1.062 -2.227; H -2.530 -0.236 -2.527; H -1.015 -0.165 -3.436; C 1.571 -3.377 1.260; C 1.914 -2.087 0.527; N 1.206 -0.921 0.999; C 1.602 -0.466 2.307; H 0.505 -3.598 1.177; H 2.130 -4.217 0.841; H 1.817 -3.315 2.321; H 2.999 -1.914 0.606; H 1.708 -2.217 -0.538; H 1.397 -1.206 3.091; H 1.058 0.441 2.572; H 2.678 -0.239 2.348; C -2.757 1.543 0.519; C -1.551 2.435 0.304; N -0.301 1.740 0.481; C 0.818 2.622 0.691; H -2.768 0.707 -0.183; H -3.683 2.104 0.379; H -2.753 1.135 1.532; H -1.621 2.918 -0.687; H -1.590 3.258 1.032; H 0.667 3.250 1.580; H 0.991 3.302 -0.158; H 1.738 2.053 0.842"}}, {"species": "Ga(NHMe)(NEtMe)2", "name": "bis(ethylmethylamido)(methylamido)gallium", "formula": "C7H20GaN3", "spin": "singlet", "starts_relaxed": {"by the learned potential": 40, "by DFT, until clearly higher": 2}, "in_PBE0-D3(BJ)": {"bonds_to_the_centre": [{"ligand": "NHMe", "count": 1, "distances_Å": {"Ga–N": 1.814}, "bond_order": 0.95, "relaxed_force_constant_N_per_m": 354, "ligand's_intrinsic_charge_e": -0.32}, {"ligand": "NEtMe", "count": 2, "distances_Å": {"Ga–N": 1.816}, "bond_order": 0.93, "relaxed_force_constant_N_per_m": 360, "ligand's_intrinsic_charge_e": -0.31}], "angles_degrees": {"N–Ga–N": [118, 121]}, "centre's_charge_e": {"intrinsic": 0.94, "Bader": 1.67}, "dipole_moment_D": 0.27, "highest_filled_level_eV": -5.72, "orbital_gap_eV": 5.44, "zero_point_energy_kJ_per_mol": 721.5, "entropy_at_298_K_J_per_mol_K": 547, "strongest_harmonic_infrared_bands_[cm⁻¹,km/mol]": [[1034, 141], [2960, 174], [2969, 227], [2988, 121], [3122, 139]], "atoms_Å": "Ga 0.000 0.000 0.000; C -1.391 0.486 2.534; N -1.023 -0.389 1.447; H -0.840 0.284 3.462; H -2.459 0.419 2.765; H -1.196 1.525 2.263; H -1.326 -1.338 1.580; C 0.371 -0.651 -3.854; C 0.871 -1.138 -2.501; N -0.114 -1.093 -1.446; C -1.156 -2.080 -1.562; H 1.167 -0.702 -4.600; H 0.026 0.383 -3.789; H -0.461 -1.257 -4.218; H 1.243 -2.169 -2.612; H 1.735 -0.539 -2.204; H -0.748 -3.103 -1.575; H -1.848 -2.007 -0.722; H -1.753 -1.959 -2.475; C 2.983 2.067 -1.505; C 1.490 2.139 -1.211; N 1.080 1.461 -0.004; C 1.533 2.084 1.212; H 3.572 2.541 -0.719; H 3.214 2.577 -2.443; H 3.312 1.029 -1.589; H 1.192 3.198 -1.157; H 0.941 1.717 -2.057; H 1.188 3.127 1.287; H 2.627 2.098 1.297; H 1.156 1.548 2.084"}}, {"species": "C2H4", "name": "ethylene", "formula": "C2H4", "smiles": "C=C", "spin": "singlet"}], "run_times": ["search over shapes, conformers and spins, with the learned potential OrbMol-v2, 3 runs (6 to 37 atoms): 14 to 714 s each on 4 vCPUs (AMD EPYC).", "PBE0-D3(BJ) relaxations and vibrations, in the DFT code, 2 runs (31 to 37 atoms): 234 to 418 s each on 16 vCPUs (AMD EPYC).", "single points in four functionals, with PBE0's charges and bond orders, in the DFT code, 3 runs (31 to 37 atoms): 157 to 272 s each on 16 vCPUs (AMD EPYC).", "PBE0-D3(BJ) relaxations and vibrations, in the DFT code (6 atoms): 10 s on 4 vCPUs (AMD EPYC).", "single points in four functionals, with PBE0's charges and bond orders, in the DFT code (6 atoms): 17 s on 4 vCPUs (AMD EPYC).", "CCSD(T) in a triple-zeta basis, and MP2 in a quadruple-zeta one, in the DFT code, 3 runs (31 to 37 atoms): 55 to 72 s each on one H200.", "CCSD(T) in a triple-zeta basis, and MP2 in a quadruple-zeta one, in the DFT code (6 atoms): 5 s on 4 vCPUs (AMD EPYC).", "search for the saddle point, with the learned potential OrbMol-v2 (37 atoms): 1,712 s on 4 vCPUs (AMD EPYC).", "PBE0-D3(BJ) saddle search and vibrations, in the DFT code (37 atoms): 316 s on 16 vCPUs (AMD EPYC)."]}